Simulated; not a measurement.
{"formula": "BaPdTeO6", "space_group": "P312", "property": "point defect", "of": {"defect": "interstitial H"}, "method": {"name": "r²SCAN supercell at one k-point, searched from several starting structures in PBEsol, corrected for its size, and set against HSE06's band edges", "program": "VASP 6.6.1, with our DFT code for the band edges and the permittivity, and pydefect 0.10.1 for the correction"}, "notes": ["Charges from +1 to −1 were calculated, in a supercell of 72 atoms whose images lie 10.4 Å apart. There, at one mean-value k-point, away from Γ, VASP relaxed eleven defect structures with PBEsol, and then, with r²SCAN, the best at each charge that the defect held. A relaxation stops, often at its first step in the second functional, once it is predicted to gain under 4 meV more in the first or 8 meV in the second, and that gain is counted. One that runs out of steps may have up to 50 meV left. The size correction (after Kumagai and Oba) uses a static permittivity of 7.7 to 11.4 by axis.", "The band edges are HSE06's, by our DFT code, 3.3 eV apart. Aligned by the mean electrostatic potential, HSE06's valence-band top lies 0.96 eV below r²SCAN's, and its conduction-band bottom 0.40 eV above r²SCAN's, whose gap is 1.97 eV with the supercell's settings. These values leave out spin–orbit coupling, which narrows the ground state's gap by 0.05 eV. Unless it is said below, a deep level stays put while those edges move, so its depth changes by that edge's shift.", "Only its likeliest places were calculated, so a lower one may have been missed. Only the nearest neighbours are listed, so longer bonds may be left out.", "The remaining notes are on the crystal's structure and ground state.", "In our tests on compounds of Rh, Ir, Pd, Pt or Au with oxygen or a halogen, the gap in r²SCAN was typically 30 to 50% narrower than HSE06's, which may itself be too wide."], "caution": "Some of these results are doubtful; see the notes after them.", "values": {"stable_charges": null, "transition_levels": null, "formation_energy_with_fermi_level_at_valence_band_top_eV": null, "formation_energy_with_fermi_level_in_mid_gap_eV": null}, "structure": {"cell": {"a": 5.22, "c": 5.841}, "sites": [["Ba", "1a", 0, 0, 0], ["Pd", "1d", "1/3", "2/3", 0.5], ["Te", "1f", "2/3", "1/3", 0.5], ["O", "6l", 0.3798, 0.0095, 0.6873]], "relaxed_in": "r²SCAN", "starting_structure": "a calculated one from the Alexandria database"}, "ground_state": {"method": "r²SCAN", "program": "our DFT code", "energy_above_hull_meV_per_atom": 0, "magnetic_order": "none"}, "notes_on_the_results": {"notes": ["The defect's levels aren't settled, since at a charge of −1 a run didn't finish or didn't settle.", "The study goes on without counting those runs of the defect, so none of the numbers below is settled. As the Fermi level rises through the gap, the defect's charge goes from +1 to 0, then −1. (+1/0) lies 2.31 eV above the valence-band top and 1.00 eV below the conduction-band bottom. (0/−1) lies 3.23 eV above the valence-band top and 0.09 eV below the conduction-band bottom. A missing state could only deepen the donor level.", "At a charge of +1, it has 1 O at 0.99 Å. At a charge of 0, with one unpaired electron and 63% of the atoms' spin on one Pd, it has 1 O at 0.99 Å. At a charge of −1, it has 1 O at 0.99 Å, and 2 O atoms have moved 0.6 to 0.7 Å off their sites.", "Formation energy, not settled: 0.42 eV with the Fermi level in mid-gap (−1.24 eV at the valence-band top and 0.99 eV at the conduction-band bottom), with a chemical potential, counted from the element at 0 K, of −1.20 eV for H, in equilibrium with solid BaTeO₄ from the Materials Project, solid H₂O from the Materials Project and solid PdO from the Materials Project. By these energies the crystal can't form from O₂ at 1000 K and 1 bar (−1.10 eV for O), so the growth that needs the least of that gas is taken, whether or not it is the best. Steam and other gaseous compounds are counted only as solids at 0 K, so in a crystal that hydrogen reduces easily the true energy is higher. Where the energy is below zero, the defect would form until it had moved the Fermi level. From H₂ gas at 1000 K and 1 bar, whatever else that would form, H⁺ costs −1.72 eV with the Fermi level at the valence-band top.", "At a charge of 0 the defect can capture a hole from the valence-band top, which frees 2.31 eV. Its luminescence isn't settled, since its levels aren't, so these numbers are only for information. The atoms then move, by 3.2 amu^½ Å in mass-weighted distance, and give 1.07 eV to phonons, so the emission peaks at 1.24 eV. Of that relaxation, 0.22 eV is the correction for the cell's size, mostly for the ions' polarisation beyond it. The motion and its forces are only those within the cell. By the forces that set off that motion, the phonons' mean energy is 44 meV, and so the Huang–Rhys factor is 24. That makes the band 0.51 eV wide at half its height in the cold, and 0.62 eV at 300 K. The two states' parabolas cross 0.36 eV up, which is the classical barrier to capture without light. Any error in HSE06's gap passes into these energies.", "At a charge of −1 at least one starting structure didn't settle, or rearranged the whole cell, and is left out. (0/−1) lies inside r²SCAN's own conduction band, and is in the gap only if it really stays put while that edge moves to HSE06's."], "on_the_method": {"known_error": "This sort of defect wasn't checked systematically, but donors' levels deeper than 0.1 eV were 0.4 eV from measured ones on average, and anion vacancies' 0.6 eV; formation energies were 0.5 eV off for Schottky and Frenkel pairs, nearly all in halides, and a like calculation of neutral oxygen vacancies was 0.8 eV off."}}, "run_times": {"this_property": ["Our DFT code, r²SCAN single point (9 atoms, 81 k-points): 12 s on 4 vCPUs (Intel Xeon).", "Our DFT code, HSE06 single point with band energies (9 atoms, 81 k-points, bands at 1 k-point): 19 s on 16 vCPUs (AMD EPYC).", "Our DFT code, r²SCAN single point with band energies (9 atoms, 180 k-points, bands at 4 k-points): 16 s on 4 vCPUs (Intel Xeon).", "Our DFT code, r²SCAN DFPT Γ-point phonons, permittivity and Born charges with their ground state (9 atoms, 5×5×5 k-mesh, further k-points of its own for the field's response): 25 s on 16 vCPUs (AMD EPYC).", "pydefect, finite-size charge corrections, 12 runs: 2 s each on 4 vCPUs (Intel Xeon), summing to 24 s.", "Its runs, timed or not, include those on the perfect crystal, and any on an element, but not those behind its hull of competing phases."]}}